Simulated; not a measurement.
{"formula": "RbCeTa2O7", "space_group": "P4/mmm", "property": "band gap", "method": {"name": "HSE06, without phonons or spin–orbit coupling", "program": "dft", "known_error": "We have no test on such magnets, and in our tests on 44 magnetic insulators of 3d metals HSE06 missed the measured gap by 0.7 eV on average."}, "notes": ["Whether the gap is direct is judged in the zone of the magnetic cell, which is twice as large as the crystal's primitive cell and folds its bands.", "Spin–orbit coupling, which is left out, splits a partly filled f shell, and may change this gap markedly.", "The remaining notes are on the crystal's structure and ground state.", "r²SCAN+U can choose the wrong magnetic order, or give one to a crystal that really has none."], "values": {"band_gap_eV": 2.81, "gap_type": "direct", "least_direct_gap_eV": 2.81, "band_gap_with_spin_orbit_eV": null, "sizes_of_the_largest_moments_within_atomic_spheres_μB": {"Ce": 0.96}}, "structure": {"cell": {"a": 3.874, "c": 11.194}, "sites": [["Rb", "1a", 0, 0, 0], ["Ce", "1b", 0, 0, 0.5], ["Ta", "2h", 0.5, 0.5, 0.2978], ["O", "1d", 0.5, 0.5, 0.5], ["O", "2h", 0.5, 0.5, 0.1384], ["O", "4i", 0, 0.5, 0.3365]], "relaxed_in": "r²SCAN+U (U = 1 eV on Ce)", "starting_structure": "a calculated one, made by putting other elements into a structure from the Materials Project or the Crystallography Open Database and relaxing it with the learned potential PET-OMat"}, "ground_state": {"method": "r²SCAN+U", "program": "dft", "energy_above_hull_meV_per_atom": 28, "band_gap_eV": 1.24, "band_gap_with_spin_orbit_eV": 1.2, "magnetic_order": "antiferromagnetic"}, "notes_on_the_results": {"notes": ["HSE06 with spin–orbit coupling isn't set up here for magnets. The change that the coupling makes in r²SCAN+U would leave a gap of 2.77 eV, but what it does to this partly filled shell there needn't hold in HSE06."]}, "run_times": {"this_property": ["HSE06 single point with band energies (22 atoms, 25 k-points, bands at 5 k-points, spin-polarised): 4.9 min on 16 vCPUs (Intel Xeon)."]}}